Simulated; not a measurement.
{"formula": "RaCuAmS3", "space_group": "Cmcm", "property": "plasma frequency and Fermi velocity", "method": {"name": "r²SCAN", "program": "The DFT code and BoltzTraP2 26.3.1", "known_error": "In our tests on 28 metals, its plasma frequencies missed the measured ones by 13% in the median and were mostly too high, most of all in the magnets Fe and FeSn, at 1.7 and 2.6 times the measured."}, "notes": ["BoltzTraP2 interpolated the bands from 339 irreducible k-points. The sums over the Fermi surface are at 300 K, without spin–orbit coupling. The plasma frequency is Drude's, unscreened. All electrons are taken to have one mean free path λ, which isn't calculated. Correlations that make electrons heavier are left out.", "In reality an actinide's 5f bands are much changed by spin–orbit coupling and by correlation, which are left out, so these figures are only a rough guide wherever those bands reach the Fermi level.", "These are the figures of the magnetic order that is given, and can change much with that order.", "The remaining notes are on the crystal's structure and ground state.", "Nearly all the compounds of Am and Ra from which the hull is built are copies of like elements' compounds, so a missing competing phase is likelier than usual.", "A partly filled 5f shell has several states in r²SCAN, and a calculation can end in one that is up to 0.1 eV per atom above the lowest, with another gap and another ranking of the magnetic orders. In our tests against measurement, r²SCAN bound trivalent americium too weakly, by about 0.8 eV for each Am atom, and tetravalent by 0.4. So it can make americium divalent where it really isn't.", "The ground state's moments on americium are the spins alone, without the orbital moments that spin–orbit coupling brings. In trivalent americium, the usual kind, the orbital moment cancels the spin, so americium may really have no moment.", "r²SCAN puts the filled 5f levels of americium too high and the empty ones too low, which can close a gap, and then makes its magnetic order unreliable.", "r²SCAN can give a metal moments that are too large, or that the real one lacks, and can choose the wrong order."], "caution": "The crystal's structure or ground state is in some doubt; see the notes after the results.", "structure": {"cell": {"a": 4.111, "b": 13.777, "c": 10.508}, "sites": [["Ra", "4c", 0, 0.2581, 0.25], ["Cu", "4c", 0, 0.5357, 0.25], ["Am", "4a", 0, 0, 0], ["S", "4c", 0, 0.9431, 0.25], ["S", "8f", 0, 0.3691, 0.5672]], "relaxed_in": "r²SCAN", "starting_structure": "a guess, made by putting other elements into another crystal's structure, with its cell estimated from like compounds, by learned potentials and a fit to DFT's volumes"}, "values": {"plasma_frequency_eV": 1.34, "rms_fermi_velocity_1e5_m_per_s": 1.99, "resistivity_times_mean_free_path_1e-16_ohm_m2": 59.0, "lowest_plasma_frequency_eV": 0.41, "highest_plasma_frequency_eV": 1.91, "resistivity_times_mean_free_path_along_best_axis_1e-16_ohm_m2": 30.0, "resistivity_times_mean_free_path_along_worst_axis_1e-16_ohm_m2": 423, "spin_polarisation_of_current_percent": 100}, "ground_state": {"method": "r²SCAN", "program": "dft", "energy_above_hull_meV_per_atom": 0, "magnetic_order": "ferromagnetic", "kind_of_order_is_decided_in_this_method": false}, "notes_on_the_results": {"notes": ["The plasma frequency is 1.91 eV along a, 1.24 along c and 0.41 along b, with a root mean square of 1.34.", "The resistivity times λ is 30.0 × 10⁻¹⁶ Ω m² along a, 66.2 along c and 423 along b, with a harmonic mean of 59.0.", "The mean plasma frequency is 1.34 eV for the majority spin and 0.00 eV for the minority spin, which add in squares. In these sums the two spins have 0.43 and 0.00 states per eV and atom. With one relaxation time, the current's spin polarisation is 100%, in favour of the majority spin.", "The remaining notes are on the crystal's structure and ground state.", "The magnetic order is undecided, since the lowest states are too close to rank with confidence.", "Spin–orbit coupling takes the ground state's density of states at the Fermi level from 0.44 to 0.57 per eV per atom."]}, "run_times": {"this_property": ["r²SCAN single point with band energies, 5 runs (12 atoms, 288 k-points, spin-polarised): from 71 s to 3.6 min (both of those: bands at 320 k-points) on 16 vCPUs, summing to 12 min.", "BoltzTraP2, band interpolation and Boltzmann transport, 3 runs (12 atoms, 6 bands): from 3 s (66 irreducible k-points) to 4 s (339 irreducible k-points) on 4 vCPUs (AMD EPYC), summing to 10 s.", "Together these used 3.3 vCPU-hours."]}}